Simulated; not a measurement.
{"conductor": "Ir (fcc)", "space_group": "Fm-3m (225)", "shape": "a free-standing wire along [100]", "atoms_in_the_bare_cut's_repeat": "Ir32", "nominal_diameter_nm_at_r²SCAN's_lattice": 1.23, "series": ["The wires of Ir (fcc) along [100]", "Conductors' bare wires of about 1.25 nm in diameter"], "about": "The ballistic conductance counts the channels that are open along the current, with the atoms at rest. It's the most that this perfect periodic structure could pass, with ideal contacts, and isn't a resistivity: a real line conducts far less once it's longer than a mean free path, and roughness can scatter its surface's states most.", "method": "Plane-wave PAW DFT in VASP, in r²SCAN, PBEsol, RPBE and PBEsol+SOC, at 450 eV, with the datasets Ir, about 11 Å of vacuum and no dipole correction. The structure is r²SCAN's, and in PBEsol and RPBE it's scaled evenly to that method's own bulk volume, without being relaxed again. PBEsol+SOC adds spin–orbit coupling to PBEsol's converged potential, without further self-consistency. The self-consistent run, which gives the work function, has a Gaussian smearing of 0.06 eV, and k-points that span 60 Å or more. In its fixed potential we took the bands and their slopes at 51 k-points in r²SCAN, on a mesh that is 3 times as fine near the Fermi level. Our own script then continued each level linearly across its cell of that mesh, found the chemical potential at 300 K, and averaged the number of open channels over the electrons' energies. The bulk's values are calculated likewise, along the same direction. The nominal diameter and cross-section are those of a cylinder that holds the conductor's atoms at the bulk's mean volume for an atom. The excess energy is at 0 K, over as much of the bulk crystal as its atoms make. 1 fΩ m² is 10⁻¹⁵ Ω m², and one quantum is 77.5 µS.", "structure_found_by": "Of the round cuts of about this diameter through the crystal, we took the one that breaks the fewest bonds for its girth, by a count of bonds and not by DFT. It keeps r²SCAN's bulk lattice along its axis, in the shortest repeat. PBEsol relaxed all its atoms, both as cut and from a shaken start with no symmetry. The shaken one ended no lower, to within 9 meV, so r²SCAN then relaxed the other. Longer repeats and other packings weren't searched, so it needn't be the lowest form, and a real wire might reconstruct or break up. r²SCAN's relaxation has 0.1 eV of smearing, and k-points that span 40 Å or more. With those it also tried a start with parallel moments and one with mixed signs. No moment of 0.1 μB stayed that lowers the cell by 3 meV, so the final runs start with no spin.", "tests": "Our sums gave free electrons' exact conductance within 1% in one, two and three dimensions, but they can miscount at a node or a small gap, usually upwards, unless the mesh there is very fine. Several metals' bulk conductances are within about 1% of those that a second code, our DFT code, gave by another method, and CoSi's and CuAl2's within 3%. A finer mesh moved most tested bulks' by at most about 1%. In six wires, of Cu, Ru, Mo, NiAl, CoSi and NbAs, a cutoff of 600 eV, 5 Å more vacuum or denser k-points in the self-consistent run moved r²SCAN's conductance by at most 1.3%, its excess energy by 0.2% and its work function by 0.09 eV (2%). Two other settings matter more. ", "lab_check": "The conductance hasn't been checked against measurements. The work functions missed our check, on 24 clean faces of ten elements, in films of 1.5 nm or more, against Derry, Kern and Worth's recommended values (as arXiv:1902.07811 quotes them). On average r²SCAN's were 0.28 eV (5.9%) off, PBEsol's 0.20 eV (4.2%) and RPBE's 0.41 eV (8.7%), mostly too low, where our mark was 5%. Their changes between faces were 38 to 43% off, against a mark of 35%, though about 89% had the right sign.", "results": {"r²SCAN": {"ballistic_conductance_along": {"[100]": {"in_quanta_of_2e2_over_h": 15.2, "per_area_of_the_cross_section_per_fOhm_m2": 0.993, "the_bulk's_per_fOhm_m2": 2.02, "over_the_bulk's": 0.491, "quanta_with_the_chemical_potential_shifted_by_eV": {"-0.2": 20.3, "-0.1": 17.5, "+0.1": 15.8, "+0.2": 17.0}, "conductivity_over_the_bulk's_if_all_states_had_one_lifetime": 0.236}}, "density_of_states_at_the_chemical_potential_per_eV_and_atom_of_the_conductor": 1.02, "the_bulk's_density_of_states": 0.876, "work_function_eV": 5.0, "excess_energy_eV_per_atom": 0.984, "excess_energy_per_nominal_surface_J_m2": 3.39}, "PBEsol": {"lengths_scaled_by": 0.9951, "ballistic_conductance_along": {"[100]": {"in_quanta_of_2e2_over_h": 16.3, "per_area_of_the_cross_section_per_fOhm_m2": 1.08, "the_bulk's_per_fOhm_m2": 2.06, "over_the_bulk's": 0.523, "quanta_with_the_chemical_potential_shifted_by_eV": {"-0.2": 18.6, "-0.1": 17.4, "+0.1": 16.3, "+0.2": 16.0}, "conductivity_over_the_bulk's_if_all_states_had_one_lifetime": 0.226}}, "density_of_states_at_the_chemical_potential_per_eV_and_atom_of_the_conductor": 1.25, "the_bulk's_density_of_states": 0.895, "work_function_eV": 5.11, "excess_energy_eV_per_atom": 1.038, "excess_energy_per_nominal_surface_J_m2": 3.61}, "RPBE": {"lengths_scaled_by": 1.0091, "ballistic_conductance_along": {"[100]": {"in_quanta_of_2e2_over_h": 15.5, "per_area_of_the_cross_section_per_fOhm_m2": 0.991, "the_bulk's_per_fOhm_m2": 2.01, "over_the_bulk's": 0.493, "quanta_with_the_chemical_potential_shifted_by_eV": {"-0.2": 19.4, "-0.1": 17.4, "+0.1": 16.8, "+0.2": 16.7}, "conductivity_over_the_bulk's_if_all_states_had_one_lifetime": 0.224}}, "density_of_states_at_the_chemical_potential_per_eV_and_atom_of_the_conductor": 1.21, "the_bulk's_density_of_states": 0.967, "work_function_eV": 4.85, "excess_energy_eV_per_atom": 0.842, "excess_energy_per_nominal_surface_J_m2": 2.85}, "PBEsol+SOC": {"lengths_scaled_by": 0.9951, "ballistic_conductance_along": {"[100]": {"in_quanta_of_2e2_over_h": 13.1, "per_area_of_the_cross_section_per_fOhm_m2": 0.861, "the_bulk's_per_fOhm_m2": 1.95, "over_the_bulk's": 0.442, "quanta_with_the_chemical_potential_shifted_by_eV": {"-0.2": 11.9, "-0.1": 13.0, "+0.1": 11.7, "+0.2": 12.5}, "conductivity_over_the_bulk's_if_all_states_had_one_lifetime": 0.148}}, "density_of_states_at_the_chemical_potential_per_eV_and_atom_of_the_conductor": 1.39, "the_bulk's_density_of_states": 0.91}}, "agreement_on_the_conductance_per_area": {"[100]": {"range_across_methods_as_percent_of_their_mean": 22, "it_is": "below the bulk's in every method"}}, "inside_the_wire": {"about": "In r²SCAN. The shares of the conductance along [100] weigh each state by its projections on the atoms' spheres, which favour d orbitals.", "a_bond_joins_atoms_of_the_ideal_cut_within_A": 3.27, "percent_of_the_bulk's_bonds_lost": 22, "mean_change_in_a_bond's_length_percent": -1.7, "widest_distance_across_between_nuclei_A": 10.9, "percent_of_atoms_that_lost_a_bond": 62, "percent_of_the_conductance_on_those": 74}, "structure_in_r²SCAN": {"repeat_A": [[3.8524, 0.0, 0.0]], "currents'_directions": {"[100]": [1.0, 0.0, 0.0]}, "atoms_A": [["Ir", 0.0, 4.214, 9.613], ["Ir", 1.926, 5.55, 10.949], ["Ir", 1.926, 5.55, 8.277], ["Ir", 0.0, 6.886, 9.613], ["Ir", 1.926, 2.841, 10.943], ["Ir", 1.926, 2.841, 8.283], ["Ir", 0.0, 4.22, 12.322], ["Ir", 0.0, 4.22, 6.904], ["Ir", 0.0, 6.88, 12.322], ["Ir", 0.0, 6.88, 6.904], ["Ir", 1.926, 8.259, 10.943], ["Ir", 0.0, 1.399, 9.613], ["Ir", 1.926, 8.259, 8.283], ["Ir", 1.926, 5.55, 13.764], ["Ir", 1.926, 5.55, 5.462], ["Ir", 0.0, 1.574, 12.268], ["Ir", 0.0, 1.574, 6.957], ["Ir", 1.926, 2.894, 13.589], ["Ir", 0.0, 9.701, 9.613], ["Ir", 1.926, 2.894, 5.637], ["Ir", 1.926, 0.271, 10.932], ["Ir", 1.926, 0.271, 8.293], ["Ir", 1.926, 8.206, 13.589], ["Ir", 1.926, 8.206, 5.637], ["Ir", 0.0, 9.526, 12.268], ["Ir", 0.0, 4.23, 14.892], ["Ir", 0.0, 9.526, 6.957], ["Ir", 0.0, 4.23, 4.334], ["Ir", 0.0, 6.87, 14.892], ["Ir", 0.0, 6.87, 4.334], ["Ir", 1.926, 10.829, 10.932], ["Ir", 1.926, 10.829, 8.293]]}, "run_times": ["r²SCAN relaxation of a bulk crystal, in VASP, 2 runs (1 atoms): 13 to 29 s each on 16 vCPUs (AMD EPYC).", "r²SCAN bands of a bulk crystal, in VASP (1 atoms): 200 s on 16 vCPUs (AMD EPYC).", "PBEsol relaxation of a bulk crystal, in VASP, 2 runs (1 atoms): 6 to 26 s each on 16 vCPUs (AMD EPYC).", "PBEsol bands of a bulk crystal, in VASP (1 atoms): 95 s on 16 vCPUs (AMD EPYC).", "RPBE relaxation of a bulk crystal, in VASP, 2 runs (1 atoms): 7 to 15 s each on 16 vCPUs (AMD EPYC).", "RPBE bands of a bulk crystal, in VASP (1 atoms): 379 s on 16 vCPUs (AMD EPYC).", "PBEsol bands with spin–orbit coupling of a bulk crystal, in VASP (1 atoms): 740 s on 16 vCPUs (AMD EPYC).", "PBEsol relaxation of a wire, in VASP, 2 runs (32 atoms): 523 to 1,420 s each on 32 vCPUs (AMD EPYC, Intel Xeon).", "r²SCAN relaxation of a wire, in VASP (32 atoms): 838 s on 32 vCPUs (AMD EPYC).", "r²SCAN single point of a wire, in VASP, 2 runs (32 atoms): 1,248 to 1,253 s each on 32 vCPUs (AMD EPYC).", "r²SCAN bands of a wire, in VASP (32 atoms): 3,066 s on 32 vCPUs (AMD EPYC).", "r²SCAN single point of a bulk crystal, in VASP (1 atoms): 31 s on 16 vCPUs (AMD EPYC).", "PBEsol bands of a wire, in VASP (32 atoms): 1,794 s on 32 vCPUs (AMD EPYC).", "PBEsol single point of a bulk crystal, in VASP (1 atoms): 22 s on 16 vCPUs (AMD EPYC).", "RPBE bands of a wire, in VASP (32 atoms): 1,447 s on 32 vCPUs (Intel Xeon).", "RPBE single point of a bulk crystal, in VASP (1 atoms): 18 s on 16 vCPUs (Intel Xeon).", "PBEsol bands with spin–orbit coupling of a wire, in VASP (32 atoms): 7,971 s on 32 vCPUs (AMD EPYC)."]}